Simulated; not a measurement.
{"formula": "PtGeSe", "space_group": "P2_1/c", "property": "optical response and colour of a metal", "method": {"name": "r²SCAN", "program": "dft", "known_error": "In our tests on 21 metals, its reflectance near 633 nm missed the measured one by 4 percentage points in the median, but by 19 to 28 in copper, TiN and AuAl₂, and in an earlier test by 38 in VN."}, "notes": ["The spectrum is that of independent particles, without local fields or spin–orbit coupling. The free electrons' damping isn't calculated, but taken as 0.1 eV. The transitions between bands are smeared by 0.1 eV, and their lifetimes, which would smooth peaks and dips, are left out.", "A reflectance is a flat surface's at normal incidence, and the colour is that of its mirror reflection in daylight. They and ε are means over polarisations. The film is free-standing and has that mean ε, and the sunlight is AM1.5G. The sphere is far smaller than the wavelength, and a value for a range is a mean over photon energy.", "The remaining notes are on the crystal's structure and ground state.", "The ground state's two gaps alone don't show whether spin–orbit coupling has inverted the bands."], "caution": "Some of these results are doubtful; see the notes after them.", "values": {"unscreened_plasma_energy_of_free_electrons_eV": null, "polarisation_of_plasmon_and_onset": "none, as they are those of the mean ε", "lowest_plasmon_eV": null, "interband_onset_eV": 0.67, "reflectance_percent": {"450 nm": 51, "550 nm": 51, "633 nm": 51, "650 nm": 50}, "permittivity_at_633_nm": {"ε1": 27, "ε2": 18}, "interband_ε2": {"0.5 eV": 0.02, "0.75 eV": 2.4, "1 eV": 7.0, "1.25 eV": 6.4, "1.5 eV": 6.8, "2 eV": 19, "3 eV": 22, "5 eV": 9.3}, "colour_CIELAB": {"L*": 77, "a*": 0, "b*": 0, "C*": 0}, "sunlight_absorbed_by_an_opaque_piece_percent": 53, "daylight_through_a_10_nm_film_percent": 18, "width_of_hyperbolic_range_eV": 0.0, "absorption_of_a_small_sphere_in_water_um2_per_um3": {"400 to 700 nm": 6.8, "700 to 1350 nm": 1.3}, "mean_interband_ε2_from_800_to_2500_nm": 4.8}, "structure": {"cell": {"a": 6.295, "b": 6.053, "c": 6.202, "beta": 102.58}, "sites": [["Pt", "4e", 0.2398, 0.0105, 0.2502], ["Ge", "4e", 0.1373, 0.1221, 0.8595], ["Se", "4e", 0.3453, 0.6224, 0.1589]], "relaxed_in": "r²SCAN", "starting_structure": "a calculated one from the Alexandria database"}, "ground_state": {"method": "r²SCAN", "program": "dft", "energy_above_hull_meV_per_atom": 22, "magnetic_order": "none"}, "notes_on_the_results": {"notes": ["In this method it is a semimetal, whose few free carriers depend on how the Fermi level is smeared. Their plasma energy comes out about 0.2 eV, which is too rough to count as a value, and the plasmon gets none either.", "Up to 8 eV, the mean ε₂ of the transitions between bands has a local peak of 23 at 3.2 eV. It first reaches 1 at 0.67 eV.", "At 633 nm, depending on the polarisation, the reflectance runs from 48 to 53%, a contrast of 5 points.", "The absorption of a small sphere of it in water has no strong, clear peak between 0.5 and 5 eV, but rises to 56 μm² per μm³ by 5 eV. The sphere's plasmon needs ε₁ near −3.5 and a small ε₂.", "From 3.23 eV to 4.51 eV, ε₁ is negative for one polarisation and positive for another, and that is the widest of several such stretches. But to count as hyperbolic it has to be larger in size than ε₂ in both, and no such range is 0.05 eV wide. Within that stretch it comes nearest at 3.49 eV, where ε is −2.4 + 19i at 27° from a and 2.4 + 18i at 15° from c.", "The remaining notes are on the crystal's structure and ground state.", "The crystal lies 22 meV per atom above another structure of this formula, a measured one (COD 2106920) in space group Pca2_1.", "The ground state's bands, in r²SCAN, touch or overlap only slightly, and that functional can close a real gap."]}, "run_times": {"this_property": ["r²SCAN single point with independent-particle optics (12 atoms, 144 k-points, 72-point k-mesh for the optics, 183 bands, k·p interpolation between the k-points): 93 s on 4 vCPUs (AMD EPYC)."]}}